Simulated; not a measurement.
{"formula": "Nb2SiC", "space_group": "P6_3/mmc", "property": "optical response and colour of a metal", "method": {"name": "r²SCAN", "program": "dft", "known_error": "In our tests on 21 metals, its reflectance near 633 nm missed the measured one by 4 percentage points in the median, but by 19 to 28 in copper, TiN and AuAl₂, and in an earlier test by 38 in VN."}, "notes": ["The spectrum is that of independent particles, without local fields or spin–orbit coupling. The free electrons' damping isn't calculated, but taken as 0.1 eV. The transitions between bands are smeared by 0.1 eV, and their lifetimes, which would smooth peaks and dips, are left out.", "A reflectance is a flat surface's at normal incidence, and the colour is that of its mirror reflection in daylight. They and ε are means over polarisations. The film is free-standing and has that mean ε, and the sunlight is AM1.5G. The sphere is far smaller than the wavelength, and a value for a range is a mean over photon energy.", "The lowest plasmon is taken as the first energy at which ε₁ rises through zero with an ε₂ under 2, or under 5 if that zero is sharp. The strongest peak of energy loss can lie far higher. Over 8 eV ε₁ often grazes zero, so the plasmon can be many eV wide, and another zero could have counted. Its energy hasn't been tested against measurement."], "structure": {"cell": {"a": 3.229, "c": 12.333}, "sites": [["Nb", "4f", "1/3", "2/3", 0.597], ["Si", "2c", "1/3", "2/3", 0.25], ["C", "2a", 0, 0, 0]], "relaxed_in": "r²SCAN", "starting_structure": "a calculated one from the Open Quantum Materials Database"}, "values": {"unscreened_plasma_energy_of_free_electrons_eV": 4.39, "least_unscreened_plasma_energy_over_polarisations_eV": 3.84, "polarisation_of_plasmon_and_onset": "along c", "lowest_plasmon_eV": 18.84, "interband_onset_eV": null, "reflectance_percent": {"450 nm": 49, "550 nm": 55, "633 nm": 62, "650 nm": 61}, "permittivity_at_633_nm": {"ε1": 2.4, "ε2": 36}, "interband_ε2": {"0.5 eV": 27, "0.75 eV": 34, "1 eV": 19, "1.25 eV": 23, "1.5 eV": 27, "2 eV": 33, "3 eV": 16, "5 eV": 12}, "colour_CIELAB": {"L*": 80, "a*": 3, "b*": 6, "C*": 7}, "sunlight_absorbed_by_an_opaque_piece_percent": 44, "daylight_through_a_10_nm_film_percent": 19, "width_of_hyperbolic_range_eV": 0.0, "absorption_of_a_small_sphere_in_water_um2_per_um3": {"400 to 700 nm": 12, "700 to 1350 nm": 4.1}, "mean_interband_ε2_from_800_to_2500_nm": 26}, "ground_state": {"method": "r²SCAN", "program": "dft", "energy_above_hull_meV_per_atom": 65, "magnetic_order": "none"}, "notes_on_the_results": {"notes": ["The free electrons' plasma energy is 4.39 eV (3.8 across c and 5.3 along c). The plasmon is given for light polarised along c, where the crystal conducts best. That polarisation's ε₁ first rises through zero at 1.10 eV, but with an ε₂ of 19 that is too damped to count as a plasmon. The lowest zero that is sharp, or has little loss, is the plasmon at 18.84 eV.", "Up to 8 eV, the mean ε₂ of the transitions between bands has local peaks of 35 at 0.7 eV, 37 at 1.9 eV and 12 at 6.2 eV. For light polarised along c, the ε₂ of the transitions between bands is already over 1 at 0.3 eV, the lowest energy that is looked at, so no onset is given. A clear window, in which it stays under 1 just above the plasmon, is looked for only where the plasmon lies under 5 eV.", "At 633 nm, by axis, ε is 3.8 + 40i across c and −0.50 + 28i along c. Depending on the polarisation, it reflects 63% across c and 60% along c, a contrast of 3 points.", "The absorption of a small sphere of it in water has no strong, clear peak between 0.5 and 5 eV, but rises to 42 μm² per μm³ by 5 eV. The sphere's plasmon needs ε₁ near −3.5 and a small ε₂.", "From 4.42 eV to 5.85 eV, ε₁ is negative for one polarisation and positive for another, and that is the widest of several such stretches. But to count as hyperbolic it has to be larger in size than ε₂ in both, and no such range is 0.05 eV wide. Within that stretch it comes nearest at 4.98 eV, where ε is −2.9 + 12i across c and 2.7 + 11i along c."]}, "run_times": {"this_property": ["r²SCAN single point with independent-particle optics (8 atoms, 784 k-points, 55 empty bands): 5.2 min on 4 vCPUs (AMD EPYC)."]}}